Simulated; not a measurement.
{"kind": "a ferroelectric domain wall's energy and its barrier to moving", "material": "CdSe", "phase": "wurtzite (P6₃mc), whose non-polar parent has flat hexagonal layers. That phase is assumed, and needn't be the stable one, nor switch in practice", "condition": "on its own relaxed lattice", "wall": "180° wall on (10-10), the zigzag inversion boundary IDB*", "method": "Plane-wave PAW DFT at 0 K, with no applied field and no zero-point energy, in our DFT code, whose builds are named with the runs below. The main method is r²SCAN+rVV10, on whose forces the structures were relaxed. The periodic cell has 36 sites and two walls, and is 34 Å long. Its first two vectors are the single domain's, and its third was free. The two domains were joined at a plane and relaxed, from 3 starts. The learned potential PET-MAD then relaxed 15 shaken or shifted copies of one wall, and found no other low form that passed our tests. The step is a climbing elastic band of 7 images, on which one wall moves by 3.74 Å to its next like place, everywhere at once. PET-MAD relaxed 4 starting paths, and DFT 1 of them, with steps that the potential proposed. All that was done again in r²SCAN and PBEsol, each from its own relaxed crystal. The values in LDA and HSE06 are single points on the main method's structures, stretched to each one's own lattice, which tend to agree better than separate relaxations would. Our DFT code's energies are on a 3×4×1 k-mesh through Γ, where the relaxations had it shifted, at a cutoff of 450 eV (300 in HSE06). Its search for lower electronic states was on for each of those points, which were closed shells, without spin. A real wall moves far more easily, by small nuclei and with the help of heat.", "numerical_checks": "In a few early wurtzites and PbTiO₃, VASP's wall energies and barriers on the same structures lay within 3% of these. In 19 walls a search three times as wide changed no energy by over 0.1%, and lowered no barrier by over 3.4 mJ/m² (7%). In short cells of 17 wurtzites and PbTiO₃ the RPA's wall energies lay 3 to 14% over r²SCAN's, and its barriers within 9%. In AgI, CuI and CuBr its energies were 25 to 290% higher, and its barriers up to 41%. In nine fluorites its energies lay within 3%, but for the Pbca wall's, which were about 10 mJ/m² (35 to 71%) lower, and its barriers were up to 54% higher. In longer cells GaN's values moved by under 1%, and the energy and barrier of PbTiO₃'s 90° wall by 1.5 and 11%.", "series": ["Domain walls in CdSe, on its own relaxed lattice, changing the wall", "The 180° wall on (10-10), the zigzag inversion boundary IDB*, in bulk CdSe that is strained across its polar axis, changing the biaxial strain", "The 180° wall on (10-10), the zigzag inversion boundary IDB*, in crystals of the wurtzite family on their own lattices, changing the crystal"], "lab_check": "No measured barrier or binding energy was found, nor any directly measured wall energy, so those are unchecked. The main method met five of six marks on walls' structure and gap, which were set beforehand. At GaN's (10-10) wall one domain's Ga layers lie 7.5 pm along c from the other's N layers, against a measured 8 ± 1 (7% less), and the wall expands by 4.7 pm, against 0 ± 4, which is the miss (1.7% of the planes' spacing; Labat et al., doi:10.1021/acsnano.5b03857). That plane is lower than (11-20), as is seen. The gap there is unchanged within 0.4%, where luminescence suggests a fall of 0.55% (arXiv:1607.04036). That met its mark only barely, so small changes of a gap shouldn't be trusted. In GaN with 31% Sc, the steps between facing columns are 2% larger for the metals, and 15% smaller for N, than those imaged in a film that its authors modelled at that share (arXiv:2312.08645).", "wall_energy_mJ_per_m2": {"r²SCAN+rVV10": 106.6, "r²SCAN": 93.4, "PBEsol": 92.3, "LDA": 110.7, "HSE06": 88.6}, "barrier_to_one_step_mJ_per_m2": {"r²SCAN+rVV10": 176.0, "r²SCAN": 170.3, "PBEsol": 183.6, "LDA": 200.3, "HSE06": 169.1}, "agreement": "The methods agree on the sign of the wall's energy, and span 20% of the largest value. The methods agree on the sign of the barrier, and span 16% of the largest value.", "frame": "The wall lies in the xy plane, with the domain A above it and B below, and a step moves it upwards, so that B grows. From the non-polar parent, A's cations are shifted against its anions towards +x, and B's towards −x, and at a 90° wall both towards +z as well. A row is a line of atoms along x.", "in_r²SCAN+rVV10": {"single_domain": {"lattice_Å": {"a": 4.316, "c": 7.043}, "change_of_polarisation_as_the_wall_passes_by_Berry_phases_µC_per_cm2": 98.0}, "expansion_across_the_wall_pm": 10, "offset_of_A's_cation_lattice_from_B's_along_x_and_y_pm": [119, 0], "rows_across_the_wall": {"columns": "element, height above the wall (Å), shift along x (Å) from the middle of its three anions in the basal plane and the two along c", "rows": ["Cd -6.2 -0.872", "Cd -5.0 -0.883", "Cd -2.5 -0.846", "Cd -1.2 -0.792", "Cd 1.2 0.793", "Cd 2.5 0.845", "Cd 5.0 0.884", "Cd 6.2 0.871", "Cd 8.7 0.875"]}, "bonds_and_charges": {"about": "An ion's neighbours are the counter-ions within 1.27 times the mean of its three shortest bonds.", "in_a_domain": {"Cd": {"ions_by_number_of_neighbours": {"4": 2}, "shortest_mean_longest_bond_Å": [2.64, 2.643, 2.647], "least_and_most_Bader_charge": [0.82, 0.82]}, "Se": {"least_and_most_Bader_charge": [-0.82, -0.82]}}, "within_2.9_Å_of_the_wall": {"Cd": {"ions_by_number_of_neighbours": {"4": 4}, "shortest_mean_longest_bond_Å": [2.622, 2.643, 2.682], "least_and_most_Bader_charge": [0.82, 0.83]}, "Se": {"least_and_most_Bader_charge": [-0.83, -0.82]}}, "the_same_at_the_top_of_the_step": {"Cd": {"ions_by_number_of_neighbours": {"3": 1, "4": 2}, "shortest_mean_longest_bond_Å": [2.586, 2.626, 2.717], "least_and_most_Bader_charge": [0.82, 0.84]}, "Se": {"least_and_most_Bader_charge": [-0.89, -0.81]}}}, "step": {"wall's_area_in_the_cell_Å2": 30.4, "images'_energies_meV": [0, 47, 238, 332, 219, 332, 235, 43, 0], "share_of_the_step's_dipole_by_formal_charges": [0.0, 0.04, 0.16, 0.3, 0.5, 0.7, 0.84, 0.97, 1.0], "furthest_move": "Cd, by 1.18 Å", "order": "The cell's 2 moving rows go one after another."}}, "in_r²SCAN": {"lattice_Å": {"a": 4.34, "c": 7.078}, "change_of_polarisation_as_the_wall_passes_by_Berry_phases_µC_per_cm2": 96.8}, "in_PBEsol": {"lattice_Å": {"a": 4.303, "c": 7.021}, "change_of_polarisation_as_the_wall_passes_by_Berry_phases_µC_per_cm2": 98.5}, "beyond_DFT": {"about": "Single points in a shorter cell, of 20 atoms, on the main method's structures and lattice. The RPA is on r²SCAN's orbitals, at 570 eV with a screening cutoff of 400 eV, and its convergence wasn't tested. Our DFT code warned of large_rpa_mesh_correction.", "wall_energy_and_barrier_mJ_per_m2": {"RPA": [106, 184], "r²SCAN": [96, 174]}}, "band_edges": {"about": "On the k-mesh, with the potentials lined up in the middles of the domains.", "r²SCAN+rVV10": {"gap_of_a_single_domain_eV": 1.092, "gap_of_the_cell_with_walls_eV": 1.119, "shifts_of_its_valence_and_conduction_edges_eV": [0.0, 0.03]}, "HSE06": {"gap_of_a_single_domain_eV": 1.531, "gap_of_the_cell_with_walls_eV": 1.567, "shifts_of_its_valence_and_conduction_edges_eV": [-0.01, 0.03]}}, "structure_in_r²SCAN+rVV10": {"about": "The atoms within 5.5 Å of the plane where the domains were joined, in Å.", "cell": [[7.043, 0.0, 0.0], [0.0, 4.316, 0.0], [0.0, 2.157, 33.857]], "atoms": ["Cd 2.982 0.001 -5.073", "Se 0.338 0.001 -4.984", "Cd -0.516 0.000 -2.473", "Se 3.880 0.000 -2.584", "Cd 2.958 2.159 -1.413", "Se 0.297 2.158 -1.221", "Cd 0.692 2.159 1.430", "Se 3.353 2.158 1.240", "Cd 4.165 4.316 2.494", "Se -0.231 4.317 2.600", "Cd 0.668 4.316 5.087", "Se 3.312 4.317 5.005"]}, "run_times": ["r²SCAN+rVV10 relaxation of the unit cell in our DFT code, with starts or steps proposed by the learned potential PET-MAD, and its Berry phases (4 atoms): 41 s on 8 vCPUs (AMD EPYC).", "r²SCAN+rVV10 relaxations and elastic bands of a clean wall in our DFT code, with starts or steps proposed by the learned potential PET-MAD, 2 runs (20 to 36 atoms): 320 to 2,514 s each on 16 vCPUs (Intel Xeon, Intel Xeon Platinum 8488C).", "r²SCAN+rVV10 single points in our DFT code, with a search for lower electronic states (36 atoms): 101 s on 16 vCPUs (Intel Xeon Platinum 8488C).", "LDA relaxation of the unit cell in our DFT code, with starts or steps proposed by the learned potential PET-MAD, and its Berry phases (4 atoms): 55 s on 8 vCPUs (AMD EPYC).", "LDA single points in our DFT code, with a search for lower electronic states (36 atoms): 24 s on 16 vCPUs (AMD EPYC 9R45).", "HSE06 relaxation of the unit cell in our DFT code, with starts or steps proposed by the learned potential PET-MAD (4 atoms): 63 s on 8 vCPUs (Intel Xeon).", "HSE06 single points in our DFT code, with a search for lower electronic states (36 atoms): 21 s on one H100.", "r²SCAN relaxation of the unit cell in our DFT code, with starts or steps proposed by the learned potential PET-MAD, and its Berry phases (4 atoms): 85 s on 8 vCPUs (Intel Xeon).", "r²SCAN relaxations and elastic bands of a clean wall in our DFT code, with starts or steps proposed by the learned potential PET-MAD (36 atoms): 330 s on 16 vCPUs (AMD EPYC).", "r²SCAN single points in our DFT code, with a search for lower electronic states (36 atoms): 151 s on 16 vCPUs (Intel Xeon).", "PBEsol relaxation of the unit cell in our DFT code, with starts or steps proposed by the learned potential PET-MAD, and its Berry phases (4 atoms): 73 s on 8 vCPUs (Intel Xeon).", "PBEsol relaxations and elastic bands of a clean wall in our DFT code, with starts or steps proposed by the learned potential PET-MAD (36 atoms): 1,311 s on 16 vCPUs (Intel Xeon).", "PBEsol single points in our DFT code, with a search for lower electronic states (36 atoms): 28 s on 16 vCPUs (AMD EPYC).", "single point with r²SCAN, then the RPA, in our DFT code (20 atoms): 58 s on one H100.", "single point with r²SCAN, then the RPA, in our DFT code, 2 runs (20 atoms): 1,098 to 1,156 s each on 60 vCPUs (AMD EPYC)."]}